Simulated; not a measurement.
{"formula": "Sr5CaO6", "space_group": "C2/m", "property": "effective masses", "method": {"name": "r²SCAN without spin–orbit coupling or phonons, as the bare bands' conductivity masses, averaged over each edge's carriers at 300 K", "program": "The DFT code and BoltzTraP2 26.3.1", "known_error": "In our tests against HSE06 with spin–orbit coupling, r²SCAN's mean masses were 8% off for the electrons of 12 semiconductors and 13% off for the holes of nine, which were mostly too light."}, "notes": ["A carrier's mass is the harmonic mean over directions.", "The distance to the next band is the least at one k-point, among the states within 0.1 eV of the edge.", "Coordinates of k are in the reciprocal axes of the conventional cell.", "The remaining notes are on the crystal's structure and ground state.", "The gap in r²SCAN is typically 20 to 30% too narrow, by our tests."], "structure": {"cell": {"a": 6.251, "b": 10.827, "c": 6.246, "beta": 109.48}, "sites": [["Sr", "2a", 0, 0, 0], ["Sr", "4g", 0, 0.3348, 0], ["Sr", "4h", 0, 0.1668, 0.5], ["Ca", "2d", 0, 0.5, 0.5], ["O", "4i", 0.2582, 0, 0.744], ["O", "8j", 0.2436, 0.3383, 0.7456]], "relaxed_in": "r²SCAN", "starting_structure": "a calculated one from the Alexandria database"}, "values": {"electron_mass_mₑ": 0.53, "electron_masses_by_direction_mₑ": {"at 34° from the normal to the bc plane": 0.52, "along b": 0.53, "at 34° from c": 0.56}, "electron_density_of_states_mass_mₑ": 1.1, "effective_density_of_conduction_states_at_300_K_per_cm3": 3e+19, "conduction_bottom_at": "zone-boundary point k = (0, 1, 0)", "distance_to_the_next_conduction_band_eV": 0.91, "hole_mass_mₑ": 1.5, "hole_masses_by_direction_mₑ": {"at 34° from a": 1.3, "at 34° from the normal to the ab plane": 1.6, "along b": 1.6}, "hole_density_of_states_mass_mₑ": 4.3, "effective_density_of_valence_states_at_300_K_per_cm3": 2.2e+20, "valence_top_at": "Γ", "distance_to_the_next_valence_band_eV": 0.0}, "ground_state": {"method": "r²SCAN", "program": "dft", "energy_above_hull_meV_per_atom": 17, "magnetic_order": "none"}, "run_times": {"this_property": ["r²SCAN single point with band energies, 5 runs (12 atoms, 60 k-points): from 7 s (bands at 88 k-points) to 15 s (bands at 296 k-points) on 16 vCPUs, summing to 60 s.", "BoltzTraP2, band interpolation and Boltzmann transport (12 atoms, 7 bands, 603 irreducible k-points): 8 s on 4 vCPUs (Intel Xeon).", "Together these used 17 vCPU-minutes."]}}